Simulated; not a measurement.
{"formula": "BaB2Se4", "space_group": "Cc", "property": "electronic permittivity and Born charges", "method": {"name": "HSE06 perturbation theory, with the ions held, on the structure from r²SCAN+rVV10", "program": "dft", "known_error": "In our tests of HSE06 on 19 crystals without moments, the electronic permittivity was typically 2% from the measured one, and at worst 35% too low."}, "notes": ["The indices and the reflectance, at normal incidence, hold well below the gap and above the vibrations, and the polarisability is by Clausius and Mossotti's relation. A single permittivity is a mean over directions, and the single index and the reflectance follow from the mean electronic permittivity. The principal indices are listed lowest first, and the birefringence is their spread.", "Tensors have x along a and y in the plane of a and b, and a Born tensor is that of the atom at its site's listed position, with a row for each direction of the field. An element's sites are numbered in the structure's order.", "The structure's stability wasn't tested in HSE06.", "The remaining notes are on the crystal's structure and ground state.", "The gap in r²SCAN+rVV10 is typically 20 to 30% too narrow, by our tests."], "structure": {"cell": {"a": 6.927, "b": 16.517, "c": 6.38, "beta": 112.34}, "sites": [["Ba", "4a", 0, 0.1556, 0], ["B", "4a", 0.0821, 0.4798, 0.9101], ["B", "4a", 0.3109, 0.1352, 0.588], ["Se", "4a", 0.105, 0.2191, 0.5301], ["Se", "4a", 0.2712, 0.4854, 0.7311], ["Se", "4a", 0.3088, 0.0475, 0.7906], ["Se", "4a", 0.4904, 0.1399, 0.4133]], "relaxed_in": "r²SCAN+rVV10", "starting_structure": "a guess, made by putting other elements into another crystal's structure, and relaxing or resizing it with learned potentials"}, "values": {"electronic_permittivity": 5.26, "refractive_index": 2.29, "principal_refractive_indices": [2.2, 2.318, 2.357], "birefringence": 0.157, "reflectance_below_the_gap": 0.154, "electronic_polarisability_Å3_per_formula_unit": 23.6, "electronic_permittivity_tensor": [[5.15, 0, -0.35], [0, 5.37, 0], [-0.35, 0, 5.25]], "born_charges_e": [{"site": "Ba", "mean": 2.81, "tensor": [[2.71, 0.12, -0.05], [-0.27, 2.93, 0.03], [-0.15, 0.28, 2.79]]}, {"site": "B1", "mean": 1.34, "tensor": [[0.98, 0.27, -0.04], [0.06, 1.55, -0.08], [0, -0.26, 1.5]]}, {"site": "B2", "mean": 1.28, "tensor": [[1.4, -0.5, -0.5], [-0.62, 1.61, -0.88], [-0.65, -1.01, 0.84]]}, {"site": "Se1", "mean": -1.69, "tensor": [[-1.68, 0.3, 0.12], [0.47, -1.92, 0.29], [0.23, 0.28, -1.48]]}, {"site": "Se2", "mean": -1.22, "tensor": [[-1.1, 0.08, 0.28], [-0.05, -1.04, -0.13], [0.25, -0.19, -1.52]]}, {"site": "Se3", "mean": -1.22, "tensor": [[-1.02, 0.22, 0.09], [0.13, -1.6, 0.48], [0.12, 0.6, -1.03]]}, {"site": "Se4", "mean": -1.31, "tensor": [[-1.3, 0.29, 0.11], [0.39, -1.53, -0.14], [0.2, -0.03, -1.09]]}]}, "ground_state": {"method": "r²SCAN+rVV10", "program": "dft", "energy_above_hull_meV_per_atom": 0, "magnetic_order": "none"}, "run_times": {"this_property": ["HSE06 single point (14 atoms, 20 k-points): 32 s on 16 vCPUs (AMD EPYC).", "HSE06 DFPT permittivity and Born charges with their ground state (14 atoms, 20 k-points, further k-points of its own for the field's response): 2.6 min on 32 vCPUs (AMD EPYC).", "Together these used 91 vCPU-minutes."]}}